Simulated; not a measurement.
{"formula": "Tl2LaPmS4", "space_group": "P2/m", "property": "relaxed structure and formation energy", "method": {"name": "r²SCAN+rVV10", "program": "our DFT code"}, "notes": ["A learned potential took the relaxation's first steps, and DFT finished it. No distortion of lower symmetry was looked for, except any that an order of spins or orbitals brings, so the crystal may be unstable against one.", "The values with spin–orbit coupling rest on a further run, with no atom moved. All the others leave it out. In our tests on six compounds, our DFT code and VASP differed by 0.01 eV per atom on average in the coupling's effect on the formation energy.", "The hull is built from a list of measured and predicted phases of these elements, in the same method. Most of those were relaxed by a learned potential and then loosely by DFT, which in a few left the potential's cell as it was.", "The density takes Pm's mass number as 145.", "A label such as Tl1 counts that element's sites, in the structure's order.", "Our list of phases has no other structure of this formula, so none was compared.", "Pm is calculated as trivalent, with its 4f electrons held in the core, so their moment and levels are left out. Its PAW file is pslibrary's, regenerated with an added f projector that was set by agreement with VASP.", "Holding 4f in the core leaves false steps in formation energy from one lanthanide to the next. The energy above the hull mostly cancels these steps. A frozen 4f shell overstates the lanthanides' contraction. In our r²SCAN tests against measured cells, insulators' volumes were typically 2% too large with Pr or Nd and 1 to 2% too small with Dy to Tm, against 0.5% too large with Y, La or Lu.", "Promethium has no stable isotope, so this crystal is radioactive.", "The gap in r²SCAN+rVV10 is typically 20 to 30% too narrow, by our tests.", "Its values with spin–orbit coupling are our DFT code's without it, plus the changes that VASP finds in r²SCAN, since our DFT code can't add it with our PAW files that hold 4f electrons in the core."], "structure": {"cell": {"a": 7.246, "b": 4.181, "c": 7.783, "beta": 108.05}, "sites": [["Tl", "1a", 0, 0, 0], ["Tl", "1e", 0.5, 0.5, 0], ["La", "1f", 0, 0.5, 0.5], ["Pm", "1g", 0.5, 0, 0.5], ["S", "2m", 0.2417, 0, 0.7079], ["S", "2n", 0.2699, 0.5, 0.2936]], "relaxed_in": "r²SCAN+rVV10", "before_relaxation": {"source": "a calculated one from the Alexandria database", "space_group": "P2/m", "cell": {"a": 7.306, "b": 4.217, "c": 7.855, "beta": 108.02}, "sites": [["Tl", "1a", 0, 0, 0], ["Tl", "1e", 0.5, 0.5, 0], ["La", "1f", 0, 0.5, 0.5], ["Pm", "1g", 0.5, 0, 0.5], ["S", "2m", 0.24, 0, 0.7043], ["S", "2n", 0.2706, 0.5, 0.2969]]}}, "values": {"formation_energy_eV_per_atom": -1.714, "energy_above_hull_meV_per_atom": 7, "band_gap_eV": 1.92, "gap_is_direct": false, "least_direct_gap_eV": 2.08, "density_g_per_cm3": 6.08, "volume_Å3_per_atom": 28.02, "magnetic_order_without_4f_moments": "none", "formation_energy_with_spin_orbit_eV_per_atom": -1.68, "band_gap_with_spin_orbit_eV": 1.91, "least_direct_gap_with_spin_orbit_eV": 2.08, "dimensions_of_bonding": 3, "is_polar": false, "nearest_neighbours_Å": {"Pm–S": 2.83, "La–S": 2.88, "Tl–S": 3.22}, "neighbours": {"Tl1": "6 S (4 at 3.26 and 2 at 3.27 Å) [TlS₆ octahedron, angles 80 to 100°]", "Tl2": "6 S (2 at 3.22 and 4 at 3.23 Å) [TlS₆ octahedron, angles 79 to 101°]", "La": "6 S (4 at 2.88 and 2 at 2.89 Å) [LaS₆ octahedron, angles 85 to 95°]", "Pm": "6 S (2 at 2.83 and 4 at 2.84 Å) [PmS₆ octahedron, angles 85 to 95°]", "S1": "1 Pm at 2.83 Å, 2 La at 2.88 Å and 3 Tl (2 at 3.23 and 1 at 3.27 Å)", "S2": "2 Pm at 2.84 Å, 1 La at 2.89 Å and 3 Tl (1 at 3.22 and 2 at 3.26 Å)"}, "lowest_mixture_of_other_formulas": [{"formula": "TlLa5S8", "space_group": "I-4", "share_of_atoms": 0.35, "formation_energy_eV_per_atom": -2.313, "structure_is_from": "the Materials Project"}, {"formula": "Tl3PmS3", "space_group": "P2_1/m", "share_of_atoms": 0.35, "formation_energy_eV_per_atom": -1.149, "structure_is_from": "Alexandria"}, {"formula": "TlPmS2", "space_group": "R-3m", "share_of_atoms": 0.3, "formation_energy_eV_per_atom": -1.695, "structure_is_by_analogy": true}], "energy_above_that_mixture_meV_per_atom": 7}, "notes_on_the_results": {"notes": ["Through its 6 S, Tl1 shares edges with 6 Tl, 4 La and 2 Pm, and corners with 6 Pm. Through its 6 S, Tl2 shares edges with 6 Tl, 2 La and 4 Pm, and corners with 6 La. Through its 6 S, La shares edges with 6 Tl, 2 La and 4 Pm, and corners with 6 Tl. Through its 6 S, Pm shares edges with 6 Tl, 4 La and 2 Pm, and corners with 6 Tl.", "The formation energy is relative to hcp Tl, double hcp La, double hcp Pm and orthorhombic S₈.", "No moments survive from a start with parallel spins.", "The band gap is indirect, from the zone-boundary point k = (0, 0, 0.5) to the zone-boundary point k = (0.5, 0.5, −0.5). The least direct gap lies at the zone-boundary point k = (0, 0, 0.5). Here k is in the reciprocal axes of the conventional cell.", "In VASP's r²SCAN, the gap with spin–orbit coupling is 1.97 eV, against 1.98 eV without it."], "on_the_method": {"known_error": "On compounds with a large volume per atom in our tests, it missed measured formation enthalpies by 0.06 eV per atom and volumes by 1.7% on average. Its competing phases and elements may have used any of our builds. Put on one zero, their energies agreed within 0.13 meV per atom in nine of ten, but about one magnetic run in fifty ended in another state."}}, "run_times": {"relaxation_and_ground_state": ["The learned potential PET-OMat, first guess at the structure, which DFT may not use (8 atoms): 8 s on 4 vCPUs (Intel Xeon).", "Our DFT code, r²SCAN+rVV10 single point (8 atoms, 48 k-points, spin-polarised): 14 s on 4 vCPUs (Intel Xeon).", "Our DFT code, r²SCAN+rVV10 relaxation (8 atoms, 48 k-points, 6 steps): 18 s on 4 vCPUs (Intel Xeon).", "Our DFT code, r²SCAN+rVV10 relaxation (8 atoms, 168 k-points, 2 steps): 9 s on 16 vCPUs (Intel Xeon).", "Our DFT code, r²SCAN+rVV10 single point with band energies (8 atoms, 48 k-points, bands at 113 k-points): 12 s on 16 vCPUs (Intel Xeon).", "Our DFT code, r²SCAN+rVV10 single point with band energies (8 atoms, 48 k-points, bands at 33 k-points): 15 s on 4 vCPUs (Intel Xeon)."]}}